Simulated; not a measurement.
{"material": "amorphous Al₀.₆Ta₀.₄O₁.₉ on Ge", "family": "amorphous insulators on silicon, germanium and other cubic channels", "design": {"channel": "Ge", "host": "Al", "guest": "Ta", "share": 0.4, "nitrogen": 0}, "what": "one cell of amorphous Al₀.₆Ta₀.₄O₁.₉", "formula": "Al23Ta15O72", "method": "Quenched from the melt with the learned potential PET-MAD, which also gave the vibrations, and relaxed with its cell in r²SCAN (our DFT code). The gap with vibrations is from one snapshot, so its difference from the gap at rest is noisy. A gap is at Γ. It passes over one filled level for every 20 anions, and up to as many empty ones that are spread over fewer than ten atoms. The optical permittivity is from r²SCAN in VASP.", "check_against_measurements": {"summary": "This method failed its check, against internal photoemission from one group on 12 channels and photoemission from seven groups on silicon. Between channels, a change in the insulator's conduction edge over the channel's valence edge was 0.68 eV off (root mean square), where 0.5 was allowed and predicting no change gives 0.70. A change of insulator was 0.69 eV off for electrons, against 0.64, and 0.87 for holes, against 0.92. Without silica, both were about twice as far off as predicting no change. Against internal photoemission, the conduction edges of insulators other than silica lay 0.5 eV too low on silicon, on average, and 0.5 eV too high on germanium. Barriers for holes were 0.7 eV too high on average, and Al₂O₃'s and HfO₂'s on silicon 0.9 to 2.3 eV too high. Nine of the alloy channels weren't compared, SiGe among them. The channel's gap, which the barrier for electrons subtracts, is unchecked, as are the density, the permittivity and the bonds.", "properties": {}}, "caveats": ["By our own rule, a cell is partly crystallised if its cations' strongest Bragg peak is over half a perfect crystal's. Glassy ones have 0.15 to 0.4 of it, and some lie between.", "The hybrid's gaps of these glasses can miss those of real films by about 2 eV either way. Silica's is 9.9 eV against a measured 8.9 (Afanas'ev and Stesmans, 2000)."], "quench_ps": 13.8, "partly_crystallised": false, "density_g_cm3": 4.733, "optical_permittivity_zz": 3.047, "gap_ev": {"r2scan": 4.244, "hse06": 5.375, "dielectric_dependent_pbe0": 6.905, "dielectric_dependent_pbe0_with_vibrations": 6.418}, "cations": {"Al": {"anions_around": 4.217, "median_bond_angstrom": 1.776}, "Ta": {"anions_around": 5.4, "median_bond_angstrom": 1.926}}, "largest_force_left_ev_angstrom": 0.057, "structure_from_learned_potential": {"lattice_angstrom": [[11.679, 0.0, 0.0], [0.0, 11.679, 0.0], [0.0, 0.0, 11.679]], "sites_fractional": [["O", 0.7908, 0.6539, 0.2703], ["Ta", 0.3367, 0.8904, 0.3733], ["O", 0.3651, 0.0536, 0.375], ["O", 0.0009, 0.6571, 0.1825], ["O", 0.2463, 0.5941, 0.1621], ["Ta", 0.2924, 0.9425, 0.703], ["Ta", 0.2851, 0.2122, 0.178], ["Ta", 0.163, 0.2428, 0.8957], ["Al", 0.0117, 0.7962, 0.0934], ["O", 0.7625, 0.7909, 0.8633], ["Al", 0.0555, 0.9676, 0.8716], ["O", 0.7415, 0.6396, 0.7], ["O", 0.9332, 0.1921, 0.6577], ["O", 0.7226, 0.516, 0.0767], ["O", 0.3683, 0.7439, 0.0026], ["O", 0.4272, 0.3484, 0.809], ["Al", 0.5094, 0.4702, 0.8384], ["O", 0.7706, 0.2727, 0.9957], ["O", 0.3823, 0.1834, 0.5763], ["O", 0.1107, 0.6288, 0.8516], ["Al", 0.5015, 0.2528, 0.5073], ["Al", 0.0209, 0.5036, 0.8694], ["Al", 0.89, 0.307, 0.5757], ["O", 0.3461, 0.9345, 0.55], ["O", 0.1829, 0.0478, 0.6373], ["O", 0.4244, 0.1443, 0.1653], ["O", 0.1747, 0.1066, 0.2057], ["Al", 0.3502, 0.4271, 0.384], ["O", 0.0941, 0.6053, 0.3617], ["O", 0.7401, 0.2021, 0.245], ["O", 0.7504, 0.1712, 0.7803], ["Al", 0.4862, 0.5286, 0.5599], ["O", 0.3135, 0.8398, 0.2249], ["O", 0.7116, 0.8071, 0.5312], ["O", 0.0788, 0.1117, 0.9142], ["Ta", 0.8181, 0.124, 0.3632], ["O", 0.6211, 0.7315, 0.0684], ["Al", 0.9994, 0.5377, 0.5749], ["O", 0.0889, 0.3921, 0.2661], ["O", 0.2235, 0.4419, 0.4626], ["Al", 0.488, 0.6426, 0.3349], ["O", 0.1639, 0.2186, 0.4424], ["O", 0.359, 0.6097, 0.5828], ["O", 0.083, 0.3645, 0.8415], ["Ta", 0.2489, 0.0958, 0.4934], ["Al", 0.5774, 0.7587, 0.4993], ["Al", 0.7444, 0.6715, 0.125], ["Al", 0.6882, 0.3014, 0.7322], ["O", 0.7874, 0.3884, 0.6593], ["O", 0.854, 0.0197, 0.5283], ["O", 0.9652, 0.0971, 0.3163], ["Ta", 0.2242, 0.6207, 0.4761], ["O", 0.512, 0.5373, 0.9746], ["Al", 0.1088, 0.3575, 0.4131], ["Ta", 0.9289, 0.675, 0.3477], ["O", 0.049, 0.8878, 0.2018], ["O", 0.568, 0.6112, 0.4625], ["O", 0.12, 0.6228, 0.5922], ["O", 0.5207, 0.5387, 0.7044], ["O", 0.6168, 0.1095, 0.0859], ["O", 0.1838, 0.8967, 0.8332], ["O", 0.0587, 0.4893, 0.0287], ["O", 0.1717, 0.9793, 0.3992], ["Ta", 0.2352, 0.7187, 0.877], ["Al", 0.8013, 0.8965, 0.4562], ["O", 0.8643, 0.4904, 0.8888], ["O", 0.6559, 0.4049, 0.8444], ["O", 0.7819, 0.0103, 0.9563], ["O", 0.5424, 0.7352, 0.8315], ["O", 0.156, 0.7585, 0.0311], ["Ta", 0.5794, 0.2096, 0.2124], ["O", 0.9187, 0.822, 0.4014], ["Al", 0.5739, 0.4959, 0.108], ["Ta", 0.6764, 0.7839, 0.731], ["O", 0.3437, 0.606, 0.8335], ["O", 0.5707, 0.2548, 0.6455], ["Ta", 0.4376, 0.2001, 0.7531], ["O", 0.4609, 0.3981, 0.4852], ["O", 0.8978, 0.5948, 0.481], ["O", 0.2417, 0.2768, 0.0346], ["O", 0.559, 0.3496, 0.1454], ["Ta", 0.6945, 0.1403, 0.9493], ["O", 0.4063, 0.0291, 0.7659], ["O", 0.9593, 0.9741, 0.7571], ["Al", 0.7597, 0.4202, 0.966], ["O", 0.4826, 0.7954, 0.3821], ["Ta", 0.1022, 0.5289, 0.1748], ["O", 0.5501, 0.1659, 0.8641], ["O", 0.9629, 0.5235, 0.7158], ["O", 0.0018, 0.3923, 0.5163], ["O", 0.7348, 0.9865, 0.3545], ["O", 0.5475, 0.2113, 0.3725], ["Al", 0.8163, 0.5181, 0.7426], ["Al", 0.0807, 0.0067, 0.2766], ["Ta", 0.8472, 0.0563, 0.6876], ["Al", 0.4306, 0.6765, 0.7201], ["O", 0.3576, 0.5744, 0.3609], ["Al", 0.8305, 0.8678, 0.9674], ["O", 0.9812, 0.8852, 0.9677], ["O", 0.8513, 0.7711, 0.0809], ["O", 0.2452, 0.7742, 0.4398], ["O", 0.2716, 0.2012, 0.7915], ["O", 0.5243, 0.7706, 0.6355], ["O", 0.8064, 0.2439, 0.4695], ["Al", 0.5132, 0.697, 0.9755], ["O", 0.3147, 0.7817, 0.7316], ["O", 0.534, 0.5806, 0.2162], ["Al", 0.2753, 0.7384, 0.1216], ["O", 0.3267, 0.3263, 0.2804], ["O", 0.72, 0.9456, 0.7076]]}, "structure_after_r2scan": {"lattice_angstrom": [[11.741, -0.007, -0.223], [-0.007, 11.453, -0.034], [-0.223, -0.034, 11.71]], "sites_fractional": [["O", 0.8002, 0.6827, 0.2673], ["Ta", 0.3339, 0.8929, 0.3711], ["O", 0.3412, 0.0659, 0.3634], ["O", 0.996, 0.6403, 0.1672], ["O", 0.2472, 0.5822, 0.1565], ["Ta", 0.2954, 0.9413, 0.7009], ["Ta", 0.2821, 0.1755, 0.1969], ["Ta", 0.1698, 0.2406, 0.907], ["Al", 0.0148, 0.7837, 0.0883], ["O", 0.7695, 0.7958, 0.8593], ["Al", 0.0606, 0.9639, 0.8706], ["O", 0.7401, 0.6446, 0.696], ["O", 0.9319, 0.1984, 0.6649], ["O", 0.7241, 0.524, 0.0797], ["O", 0.3697, 0.7407, 0.0025], ["O", 0.4259, 0.3549, 0.7998], ["Al", 0.5057, 0.4795, 0.8366], ["O", 0.7732, 0.2829, 0.003], ["O", 0.3752, 0.1846, 0.575], ["O", 0.1208, 0.62, 0.8505], ["Al", 0.4979, 0.2453, 0.5066], ["Al", 0.0252, 0.4968, 0.8658], ["Al", 0.8894, 0.3138, 0.5793], ["O", 0.3451, 0.9449, 0.5468], ["O", 0.181, 0.0482, 0.6422], ["O", 0.4263, 0.1263, 0.1668], ["O", 0.1631, 0.0692, 0.2003], ["Al", 0.3439, 0.418, 0.3823], ["O", 0.1059, 0.616, 0.349], ["O", 0.7355, 0.203, 0.2465], ["O", 0.7535, 0.1792, 0.7856], ["Al", 0.489, 0.5258, 0.5567], ["O", 0.3088, 0.8348, 0.2246], ["O", 0.7095, 0.8108, 0.5363], ["O", 0.0821, 0.11, 0.912], ["Ta", 0.8149, 0.1226, 0.3644], ["O", 0.6266, 0.7487, 0.0642], ["Al", 0.9977, 0.5499, 0.5725], ["O", 0.077, 0.3899, 0.2693], ["O", 0.2206, 0.4387, 0.4598], ["Al", 0.4838, 0.6422, 0.3328], ["O", 0.1435, 0.2159, 0.4469], ["O", 0.3631, 0.6073, 0.5784], ["O", 0.0924, 0.3599, 0.8355], ["Ta", 0.2353, 0.0962, 0.4971], ["Al", 0.5759, 0.7619, 0.499], ["Al", 0.747, 0.6832, 0.1229], ["Al", 0.6853, 0.3072, 0.7333], ["O", 0.7839, 0.3925, 0.6595], ["O", 0.8437, 0.0279, 0.5344], ["O", 0.9558, 0.084, 0.3123], ["Ta", 0.2255, 0.6177, 0.4726], ["O", 0.5168, 0.5419, 0.976], ["Al", 0.0973, 0.3593, 0.4156], ["Ta", 0.9454, 0.7023, 0.3348], ["O", 0.0343, 0.8482, 0.2261], ["O", 0.5664, 0.6117, 0.4607], ["O", 0.1253, 0.6255, 0.5873], ["O", 0.5261, 0.5411, 0.7008], ["O", 0.6165, 0.1155, 0.0814], ["O", 0.1881, 0.8921, 0.8323], ["O", 0.0621, 0.472, 0.0228], ["O", 0.1621, 0.972, 0.4066], ["Ta", 0.2425, 0.7157, 0.8739], ["Al", 0.7988, 0.898, 0.4616], ["O", 0.8678, 0.4938, 0.8865], ["O", 0.655, 0.4113, 0.8455], ["O", 0.7908, 0.0186, 0.9616], ["O", 0.5434, 0.7407, 0.8301], ["O", 0.1583, 0.7548, 0.0294], ["Ta", 0.5744, 0.2065, 0.2137], ["O", 0.9255, 0.8411, 0.4151], ["Al", 0.5765, 0.4996, 0.1119], ["Ta", 0.6752, 0.7905, 0.7305], ["O", 0.3545, 0.6027, 0.8282], ["O", 0.57, 0.2517, 0.6448], ["Ta", 0.4379, 0.2016, 0.7533], ["O", 0.4591, 0.3932, 0.4826], ["O", 0.9153, 0.6134, 0.4635], ["O", 0.2373, 0.2549, 0.0579], ["O", 0.5535, 0.354, 0.1562], ["Ta", 0.699, 0.148, 0.9525], ["O", 0.4147, 0.0231, 0.7631], ["O", 0.9565, 0.9694, 0.7598], ["Al", 0.7618, 0.4308, 0.9658], ["O", 0.4802, 0.7998, 0.3811], ["Ta", 0.1021, 0.5179, 0.1698], ["O", 0.5539, 0.1734, 0.8634], ["O", 0.9621, 0.5315, 0.7125], ["O", 0.9986, 0.4002, 0.5199], ["O", 0.7282, 0.9843, 0.356], ["O", 0.5475, 0.2006, 0.3752], ["Al", 0.8175, 0.5246, 0.7412], ["Al", 0.067, 0.9859, 0.2836], ["Ta", 0.8461, 0.0622, 0.6941], ["Al", 0.4334, 0.6777, 0.7141], ["O", 0.3577, 0.567, 0.3566], ["Al", 0.8386, 0.8744, 0.9646], ["O", 0.9901, 0.8905, 0.9747], ["O", 0.8575, 0.7699, 0.0704], ["O", 0.2537, 0.7748, 0.4404], ["O", 0.2837, 0.1915, 0.8151], ["O", 0.5212, 0.7766, 0.632], ["O", 0.814, 0.2502, 0.4654], ["Al", 0.5176, 0.7039, 0.9745], ["O", 0.313, 0.7774, 0.7261], ["O", 0.5347, 0.5972, 0.2099], ["Al", 0.278, 0.7281, 0.1197], ["O", 0.3151, 0.3042, 0.2907], ["O", 0.7142, 0.9554, 0.7108]]}, "run_times": ["r²SCAN and HSE06 on the channel's crystal in our DFT code (8 atoms): 44 s on 16 vCPUs (Intel Xeon).", "melt, quench and vibrations of the glass with PET-MAD, 6 runs (110 atoms): 2,132 to 2,252 s each on 4 vCPUs (AMD EPYC).", "r²SCAN relaxation of the glass in our DFT code, 6 runs (110 atoms): 205 to 323 s each on 16 vCPUs (AMD EPYC, Intel Xeon).", "levels of the glass in our DFT code, once with HSE06 and twice with dielectric-dependent PBE0, 6 runs (110 atoms): 183 to 778 s each on 16 vCPUs (AMD EPYC, Intel Xeon).", "melt and quench of the insulator on the channel with PET-MAD, 10 runs (243 atoms): 1,032 to 1,824 s each on 16 vCPUs (AMD EPYC).", "r²SCAN relaxation of the stack in our DFT code, 10 runs (243 atoms): 218 to 941 s each on 16 vCPUs (AMD EPYC, Intel Xeon)."]}